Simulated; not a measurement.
{"formula": "InGa14Sn", "space_group": "Amm2", "property": "electric field gradients and quadrupole couplings", "method": {"name": "r²SCAN", "program": "dft", "known_error": "In our tests on 74 crystals, 83 quadrupole couplings of various elements lay typically 10% from the measured ones, and within 25% four times in five, though small ones can be far off."}, "notes": ["The gradients are for atoms at rest. Vzz is the tensor's principal value of largest size. A coupling is the size of eQVzz/h, for the isotope's tabulated quadrupole moment Q (Stone, IAEA, INDC(NDS)-0833, 2021). A site's number counts its element's sites in the structure's order.", "Spin–orbit coupling is left out, which can move the gradients at and beside In and Sn. In our tests it moved some heavy elements' by next to nothing, and Bi's in Bi₂Se₃ by over half.", "The remaining notes are on the crystal's structure and ground state.", "r²SCAN puts grey tin, the reference for Sn, about 0.1 eV per atom too far below white tin, the metal (against the real difference in Mehl et al., arXiv:2010.07168). So a metal's formation energy can be about 0.1 eV too high for each Sn atom, as our fit to measured intermetallics also finds, with a wide scatter. That changes its energy above the hull only where elemental Sn is a competing phase."], "caution": "Some of these results are doubtful; see the notes after them.", "structure": {"cell": {"a": 5.408, "b": 8.309, "c": 14.518}, "sites": [["In", "2a", 0, 0, 0], ["Ga", "2b", 0.5, 0, 0.1622], ["Ga", "2b", 0.5, 0, 0.6699], ["Ga", "4c", 0.2552, 0, 0.3239], ["Ga", "4c", 0.2535, 0, 0.8285], ["Ga", "4d", 0, 0.2513, 0.2544], ["Ga", "4e", 0.5, 0.2498, 0.9206], ["Ga", "8f", 0.2549, 0.2543, 0.0936], ["Sn", "2a", 0, 0, 0.4944]], "relaxed_in": "r²SCAN", "starting_structure": "a calculated one from the Alexandria database"}, "values": {"sites": {"In": {"Vzz_1e21_V_per_m2": 3.99, "asymmetry": 0.45, "isotope": "115In", "quadrupole_coupling_size_MHz": 74.4, "highest_NQR_line_MHz": 12.2}, "Ga1": {"Vzz_1e21_V_per_m2": -2.52, "asymmetry": 0.87, "Vzz_axis": "along b", "isotope": "69Ga", "quadrupole_coupling_size_MHz": 10.4, "highest_NQR_line_MHz": 5.82}, "Ga2": {"Vzz_1e21_V_per_m2": 2.77, "asymmetry": 0.26, "Vzz_axis": "along a", "isotope": "69Ga", "quadrupole_coupling_size_MHz": 11.4, "highest_NQR_line_MHz": 5.78}, "Ga3": {"Vzz_1e21_V_per_m2": 0.92, "asymmetry": 0.15, "Vzz_axis": "towards a neighbouring Ga", "isotope": "69Ga", "quadrupole_coupling_size_MHz": 3.81, "highest_NQR_line_MHz": 1.91}, "Ga4": {"Vzz_1e21_V_per_m2": 1.33, "asymmetry": 0.64, "Vzz_axis": "towards a neighbouring Ga", "isotope": "69Ga", "quadrupole_coupling_size_MHz": 5.52, "highest_NQR_line_MHz": 2.94}, "Ga5": {"Vzz_1e21_V_per_m2": 2.12, "asymmetry": 0.82, "Vzz_axis": "along a", "isotope": "69Ga", "quadrupole_coupling_size_MHz": 8.75, "highest_NQR_line_MHz": 4.84}, "Ga6": {"Vzz_1e21_V_per_m2": 2.64, "asymmetry": 0.59, "Vzz_axis": "along a", "isotope": "69Ga", "quadrupole_coupling_size_MHz": 10.9, "highest_NQR_line_MHz": 5.75}, "Ga7": {"Vzz_1e21_V_per_m2": 1.33, "asymmetry": 0.74, "Vzz_axis": "towards a neighbouring Ga", "isotope": "69Ga", "quadrupole_coupling_size_MHz": 5.48, "highest_NQR_line_MHz": 2.98}, "Sn": {"Vzz_1e21_V_per_m2": -4.46, "asymmetry": 0.5}}}, "ground_state": {"method": "r²SCAN", "program": "dft", "energy_above_hull_meV_per_atom": 99, "magnetic_order": "none"}, "notes_on_the_results": {"notes": ["At Ga2, a coarser mesh of k-points changes the gradient by 6%.", "At Ga3, a coarser mesh of k-points changes the gradient by 25%.", "At Ga4, a coarser mesh of k-points changes the gradient by 12%.", "At Ga5, a coarser mesh of k-points changes the gradient by 9%.", "At Ga6, a coarser mesh of k-points changes the gradient by 9%.", "At Ga7, a coarser mesh of k-points changes the gradient by 16%.", "By Löwdin's projections, Ga1's p orbital along the axis of Vzz holds 0.61 electrons, and the two across it 0.58 each on average; Ga2's p orbital along the axis of Vzz holds 0.60 electrons, and the two across it 0.61 each on average; Ga6's p orbital along the axis of Vzz holds 0.53 electrons, and the two across it 0.55 each on average. These counts move charge from anions to cations, so they compare only between sites with like neighbours, and to about 0.03 electron. In our tests an imbalance of under 0.2 electron followed the gradient poorly.", "At In and Sn, a coarser mesh of k-points may change the gradient by up to a quarter, or by 0.04 × 10²¹ V/m² where it is small.", "Where the asymmetry is near 1, Vzz's sign and axis say little."]}, "run_times": {"this_property": ["r²SCAN single point with electric field gradients, 2 runs (16 atoms): 24 s (288 k-points) and 35 s (648 k-points) on 16 vCPUs (Intel Xeon).", "r²SCAN single point (16 atoms, 648 k-points): 72 s on 16 vCPUs (Intel Xeon).", "Together these used 35 vCPU-minutes."]}}